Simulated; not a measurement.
{"formula": "Al8SbAs7", "space_group": "F-43m", "property": "a dopant's or impurity's charge states, levels and formation energy", "of": {"defect": "interstitial Mg"}, "series": ["Guests between the atoms in Al8SbAs7 (F-43m)", "Mg between the atoms in different crystals"], "results": {"r²SCAN": {"method": {"name": "r²SCAN supercell at one k-point, searched from several starting structures in PBEsol, corrected for its size, and set against HSE06's band edges, with the energies of the states that are stable or nearly so from a larger supercell of 128 atoms at four k-points", "program": "VASP 6.6.1 for the supercells and the alignment of the band edges, and our DFT code for the host's permittivities, gap in HSE06 and competing phases, with our own scripts for the search, the relaxations and the size correction", "known_error": "As it's run here, against 10 measured levels of interstitials (all in Si or Ge), this method was 0.08 eV off on average, or 7% of the gap (18% at worst), where guessing mid-gap is 27% off. Any that it didn't find in the gap (2) count as at its edge. That passed our mark. The tests of the method as it's run here weren't blind: the calculation, and our rules for which values count, were refined after results on those cases had been seen, though nothing was fitted to them. Formation energies were checked only for 8 interstitial 3d metals in Si, and were 0.43 eV (16%) from measured ones on average, and mostly too low.", "formation_energies": "They are VASP's, all lowered by 0.01 eV, which is our DFT code's difference from it on single points at a charge of +2, each with its own elements. That is because VASP's PAW files here are lighter."}, "values": {"host_band_gap_in_HSE06_eV": 1.65, "stable_charges": [2, 0], "further_charges_may_be_stable": true, "transition_levels": [{"charges": "+2/0", "above_valence_band_eV": 1.42, "below_conduction_band_eV": 0.23}], "formation_energy_with_fermi_level_at_valence_band_top_eV": {"+2": -0.17, "0": 2.68}, "formation_energy_with_fermi_level_in_mid_gap_eV": 1.49, "growth_for_these_energies": {"favours_the_defect": "most", "chemical_potentials_from_elements_at_0_K_eV": {"Mg": -0.5}, "in_equilibrium_with": ["the phases into which the crystal would decompose, in its place", "elemental Al", "solid AlSb from the Materials Project", "solid Mg₃Sb₂ from the Materials Project"]}}, "bader_charges": {"method": "Bader's partition of r²SCAN's density in our DFT code, on VASP's structures and spins, in units of e. They are usually much smaller than formal charges.", "by_the_cell's_charge": {"+2": {"guest": 1.63, "nearest_neighbours": [{"element": "Al", "count": 6, "mean_charge": 2.05, "in_the_perfect_crystal": 2.08}, {"element": "Sb", "count": 1, "mean_charge": -2.05, "in_the_perfect_crystal": -1.97}, {"element": "As", "count": 3, "mean_charge": -2.16, "in_the_perfect_crystal": -2.09}]}, "0": {"guest": 1.58, "nearest_neighbours": [{"element": "Al", "count": 1, "mean_charge": 0.71, "in_the_perfect_crystal": 2.09}, {"element": "As", "count": 4, "mean_charge": -2.12, "in_the_perfect_crystal": -2.09}]}}}, "second_code": {"method": "Our DFT code repeated the stable states in r²SCAN as single points on VASP's structures and spins, with its own PAW files and its own energies of the elements. It then searched each for a lower electronic state, with the spin free and the atoms held. The structures, the band edges, any change in a larger supercell and any hydrogen-like estimate are taken from the first calculation, so those aren't checked.", "levels_above_valence_band": {"(+2/0)": {"VASP_eV": 1.42, "dft_eV": 1.44, "difference_as_percent_of_the_gap": 1.0}}, "formation_energy_from_the_elements_in_mid_gap": {"VASP_eV": 0.99, "dft_eV": 0.98, "difference_as_percent": -0.9}, "search_by_charge": {"+2": "It found no state more than 0.05 eV lower.", "0": "It found no state more than 0.05 eV lower."}}}, "HSE06": {"method": {"name": "HSE06 supercell at one k-point, with the atoms relaxed from where r²SCAN left them after a search in PBEsol, and corrected for its size, with r²SCAN's changes of energy in a larger supercell of 128 atoms at four k-points", "program": "Our DFT code, after the semilocal runs in VASP 6.6.1, with our own scripts for the search, the relaxations and the size correction", "known_error": "As it's run here, against 9 measured levels of interstitials (all in Si or Ge), this method was 0.13 eV off on average, or 12% of the gap (28% at worst), where guessing mid-gap is 26% off. Any that it didn't find in the gap (2) count as at its edge. That missed our pass mark, since it lacked over a fifth of the levels. It gave no value for 1 more. The tests of the method as it's run here weren't blind: the calculation, and our rules for which values count, were refined after results on those cases had been seen, though nothing was fitted to them."}, "values": {"host_band_gap_eV": 1.66, "stable_charges": [2, 0], "transition_levels": [{"charges": "+2/0", "above_valence_band_eV": 1.36, "below_conduction_band_eV": 0.3}]}}, "DD-RSH-CAM": {"method": {"name": "DD-RSH-CAM supercell at one k-point, with the atoms relaxed from where r²SCAN left them after a search in PBEsol, and corrected for its size, with r²SCAN's changes of energy in a larger supercell of 128 atoms at four k-points", "program": "Our DFT code, after the semilocal runs in VASP 6.6.1, with our own scripts for the search, the relaxations and the size correction", "known_error": "As it's run here, against 9 measured levels of interstitials (all in Si or Ge), this method was 0.23 eV off on average, or 20% of the gap (54% at worst), and mostly too high, where guessing mid-gap is 26% off. Any that it didn't find in the gap (2) count as at its edge. That missed our pass mark, since it lacked over a fifth of the levels. It gave no value for 1 more. The tests of the method as it's run here weren't blind: the calculation, and our rules for which values count, were refined after results on those cases had been seen, though nothing was fitted to them."}, "values": {"host_band_gap_eV": 1.78, "stable_charges": [2, 0], "transition_levels": [{"charges": "+2/0", "above_valence_band_eV": 1.4, "below_conduction_band_eV": 0.38}]}}}, "agreement": "The functionals r²SCAN, HSE06 and DD-RSH-CAM agree that this defect can turn positive (a donor level), and that it is stable at a charge of +2 and 0. A level counts here however deep it is, and needn't dope the crystal. Further charges may be stable in r²SCAN. The one level that can be compared is (+2/0): r²SCAN, HSE06 and DD-RSH-CAM put it 86%, 82% and 79% of the way up their gaps, and differ by 7% of the gap. These results aren't independent: the hybrids start from r²SCAN's structures and spins, or from each other's, and try no other charge, and r²SCAN takes HSE06's band edges.", "formation_energy_from_the_elements_in_mid_gap": {"about": "The guest comes from its element at 0 K, and any atom that it replaces returns to its own, so no compound limits their chemical potentials. The Fermi level is in the middle of HSE06's gap, and each method has its own lowest charge there. The elements have r²SCAN's structures and magnetic orders in each method, but for weak moments and moves worth under 0.05 eV, and any change that r²SCAN found in a larger supercell is added in each. Unless it's noted otherwise, the r²SCAN and rev-vdW-DF2 values are VASP's, shifted by our DFT code's difference from it on single points in r²SCAN. The HSE06 value comes from the same code and supercells as its levels, with no dispersion forces. The rev-vdW-DF2 value comes from single points in VASP on r²SCAN's structures and spins, at each charge within 0.5 eV of the lowest in r²SCAN. HSE06's and rev-vdW-DF2's formation energies haven't been checked against measurements.", "r²SCAN": {"program": "VASP, shifted towards our DFT code", "charge": 2, "energy_eV": 0.98}, "HSE06": {"program": "our DFT code", "charge": 2, "energy_eV": 1.1, "by_charge_with_fermi_level_at_valence_band_top_eV": {"+2": -0.57, "0": 2.16}}, "rev-vdW-DF2": {"program": "VASP, shifted towards our DFT code", "charge": 2, "energy_eV": 1.08}, "agreement": {"on_the_sign": "they agree", "spread_eV": 0.12, "spread_as_percent_of_the_mean_size": 11}}, "explaining_quantities": {"about": "These are for the first supercell, and the charges that came out stable, except those whose energy is only an estimate. Each functional relaxes from the last one's structure, and stops once it's predicted to gain under 8 meV more (16 in r²SCAN, after its first step), so distances may be a few hundredths of an Å off its own minimum, or still the last one's. One k-point can split bonds that should be equal, by as much as 6% for a soft centre in a narrow gap, and so a splitting of that size doesn't show a real distortion. A guest's move off its site may be false too. Orbitals are Kohn–Sham ones at the supercell's one k-point, which misses the band edges, and count from that functional's own valence-band top with no correction for the cell's charge, so they aren't transition levels. The nearest atoms needn't all be bonded.", "host_band_edges_on_r²SCAN's_structure_with_the_mean_potentials_aligned": {"r²SCAN": {"valence_band_top_eV": 0.0, "conduction_band_bottom_eV": 1.37}, "HSE06": {"valence_band_top_eV": -0.25, "conduction_band_bottom_eV": 1.4}}, "host_static_permittivity_in_r²SCAN_principal_values": [10.5, 10.5, 10.5], "r²SCAN": {"moments_and_shares": "within VASP's atomic spheres", "by_charge": {"+2": {"nearest_atoms_Å": {"As": [2.52, 2.53, 2.53], "Sb": [2.64], "Al": [3.0, 3.0, 3.01, 3.01, 3.03, 3.03]}, "largest_move_of_a_host_atom_Å": 0.15, "the_cell's_moment_μB": 0, "highest_filled_orbital": {"eV": -0.26, "percent_on_the_guest": 0}, "lowest_empty_orbital": {"eV": 1.7, "percent_on_the_guest": 1}}, "0": {"nearest_atoms_Å": {"As": [2.46, 2.67, 2.72, 2.73], "Al": [2.68]}, "largest_move_of_a_host_atom_Å": 2.29, "the_cell's_moment_μB": 0, "highest_filled_orbital": {"eV": 0.75, "percent_on_the_guest": 1}, "lowest_empty_orbital": {"eV": 1.8, "percent_on_the_guest": 0}}}}, "HSE06": {"moments_and_shares": "Hirshfeld's and Voronoi's, in our DFT code", "by_charge": {"+2": {"nearest_atoms_Å": {"As": [2.53, 2.53, 2.54], "Sb": [2.66], "Al": [2.99, 2.99, 3.0, 3.01, 3.02, 3.03]}, "largest_move_of_a_host_atom_Å": 0.18, "the_cell's_moment_μB": 0, "highest_filled_orbital": {"eV": -0.28, "percent_on_the_guest": 0}, "lowest_empty_orbital": {"eV": 2.0, "percent_on_the_guest": 2}}, "0": {"nearest_atoms_Å": {"As": [2.47, 2.67, 2.73, 2.73], "Al": [2.69]}, "largest_move_of_a_host_atom_Å": 2.28, "the_cell's_moment_μB": 0, "highest_filled_orbital": {"eV": 0.8, "percent_on_the_guest": 2}, "lowest_empty_orbital": {"eV": 2.1, "percent_on_the_guest": 1}}}}, "DD-RSH-CAM": {"moments_and_shares": "Hirshfeld's and Voronoi's, in our DFT code", "by_charge": {"+2": {"nearest_atoms_Å": {"As": [2.53, 2.53, 2.54], "Sb": [2.66], "Al": [2.99, 2.99, 3.0, 3.0, 3.02, 3.02]}, "largest_move_of_a_host_atom_Å": 0.18, "the_cell's_moment_μB": 0, "highest_filled_orbital": {"eV": -0.29, "percent_on_the_guest": 0}, "lowest_empty_orbital": {"eV": 2.11, "percent_on_the_guest": 2}}, "0": {"nearest_atoms_Å": {"As": [2.47, 2.67, 2.73, 2.73], "Al": [2.69]}, "largest_move_of_a_host_atom_Å": 2.29, "the_cell's_moment_μB": 0, "highest_filled_orbital": {"eV": 0.76, "percent_on_the_guest": 2}, "lowest_empty_orbital": {"eV": 2.22, "percent_on_the_guest": 1}}}}}, "structure": {"host": {"relaxed_in": "r²SCAN", "relaxed_by": "our DFT code", "cell": {"a": 11.485}, "sites": [["Al", "16e", 0.13, 0.13, 0.13], ["Al", "16e", 0.6246, 0.6246, 0.6246], ["Sb", "4a", 0, 0, 0], ["As", "4b", 0.5, 0.5, 0.5], ["As", "24g", 0.5005, 0.25, 0.25]], "starting_structure": "an ordered model of a disordered alloy, made by putting other elements into a structure from the Materials Project or the Crystallography Open Database and relaxing it with the learned potential PET-OMat"}, "defect_in_r²SCAN": {"supercell_vectors_Å": [[0.0, 11.485, 0.0], [-11.485, 0.0, 0.0], [0.0, 0.0, 11.485]], "the_16_nearest_atoms_from_the_guest_by_charge_Å": {"+2": [["As", 1.46, 1.47, 1.45], ["As", -1.45, 1.47, -1.46], ["As", -1.46, -1.45, 1.47], ["Sb", 1.53, -1.51, -1.54], ["Al", -3.0, 0.0, 0.0], ["Al", 0.01, 0.0, 3.0], ["Al", -0.03, -3.01, 0.03], ["Al", 0.01, 3.01, -0.01], ["Al", 3.03, 0.05, 0.03], ["Al", -0.03, 0.05, -3.03], ["As", 1.47, -4.31, 1.43], ["As", -1.43, -4.31, -1.47], ["As", -4.32, 1.46, 1.44], ["As", -4.31, -1.45, -1.47], ["As", -1.44, 1.46, 4.32], ["As", 1.47, -1.45, 4.32]], "0": [["As", 1.44, 1.45, -1.37], ["As", -1.68, -1.67, -1.22], ["Al", -1.49, -1.49, 1.66], ["As", 1.24, -1.67, 1.75], ["As", -1.68, 1.24, 1.75], ["Al", 2.67, -0.12, -2.71], ["Al", -0.13, 2.68, -2.72], ["Al", 2.73, 2.74, 0.24], ["Al", -0.23, -3.08, -2.62], ["Al", -3.09, -0.22, -2.62], ["Al", 2.58, -3.15, 0.33], ["Al", -3.16, 2.59, 0.33], ["Al", 2.67, -0.21, 3.15], ["Al", -0.22, 2.68, 3.15], ["Al", -3.11, -3.1, 0.22], ["As", 1.24, -1.63, -4.03]]}}}, "notes": {"on all the methods": ["Charges from +2 to −2 were calculated, in a supercell of 64 atoms whose images lie 11.5 Å apart. There, at one mean-value k-point, away from Γ, VASP relaxed 112 defect structures with PBEsol, and then, with r²SCAN, the best at each charge that the defect held. A relaxation stops, often at its first step in the second functional, once it is predicted to gain under 4 meV more in the first or 8 meV in the second (16 after its first step), and that gain is counted. One that runs out of steps may have up to 50 meV left. The size correction (after Kumagai and Oba) uses a static permittivity of 10.5. Of the structures in PBEsol, 72 began from random places, at charges of +2, +1 and 0, and 26 of these came to no usable end. An earlier best structure at each such charge was also relaxed further in PBEsol, towards a tolerance of 0.2 meV. Where PBEsol left other forms near the best there, the lowest few were relaxed in r²SCAN too. Last, three in PBEsol began from the best structure of a nearby charge. That stage, with its finds carried to nearby charges, lowered the first supercell's own state by 0.45 eV at 0.", "Only its likeliest places and some random ones were calculated, so a lower one may have been missed.", "A guest that takes a host atom's site, and leaves that atom between the others, can count as this defect too, but the search often misses such forms. The values aren't compared with those of the two as separate defects, which may cost less.", "At a charge of 0 it has in effect taken one Al's site in the first supercell, so the atom without a site is the host's.", "Only the nearest neighbours are listed, so longer bonds may be left out.", "Every value leaves out spin–orbit coupling, which in r²SCAN narrows the host's gap by 0.13 eV (9%).", "The host was relaxed with its symmetry kept. On a coarser k-mesh that both codes took, VASP's gap with the supercell's PAW files differs from our DFT code's in HSE06 by +0.020 eV (+1.2%), and in DD-RSH-CAM by +0.085 eV (+4.8%). The conduction-band bottom is set by our DFT code's gap, so depths below it from VASP's cells would change by as much against VASP's own.", "DD-RSH-CAM's share of exact exchange comes from the electronic permittivity in r²SCAN, and wasn't made self-consistent. Fitted to the screening in the random-phase approximation on r²SCAN's bands, its inverse range is 1.18 Å⁻¹.", "The search can still miss a lower structure. In 91 settled defects of a random sample, twelve further random starting structures at each charge that they held lowered the least energy at some Fermi level by over 0.1 eV in 11, in r²SCAN's first supercell. The median of those falls was 0.4 eV (17% of the gap), and the largest 1.9 eV. Counting unstable charges too, 27 of 424 states fell by over 0.1 eV. This record's search had one more round than was tested there, and how often that still misses a structure wasn't measured.", "At a charge of 0, the search's last stage replaced its earlier state, for a gain of under 0.5 eV. That earlier state could still be the lower in a larger supercell or a hybrid.", "To scale any error here, 0.1 eV is 6% of this crystal's gap in HSE06. The tests and other runs of ours that the methods' notes cite mostly used earlier builds of the programs."], "on r²SCAN": ["Aligned by the mean electrostatic potential, HSE06's valence-band top lies 0.25 eV below r²SCAN's, and its conduction-band bottom 0.03 eV above r²SCAN's, whose gap is 1.37 eV with the supercell's settings. Unless it is said below, a deep level stays put while those edges move, so its depth changes by that edge's shift.", "With r²SCAN, VASP also relaxed the states that are stable or nearly so in a larger supercell, of 128 atoms whose images lie 16.2 Å apart, and corrected them likewise. That changed their energies by 0.00 eV at +2, +0.03 eV at +1 and +0.07 eV at 0. In that cell they and the perfect crystal were last relaxed with four k-points in place of one, which by itself changed their energies by up to 0.01 eV, except that a state with a trapped or a widely spread carrier kept one, and takes that change from a state without it. The results include those changes, while the structures are the first cell's. Any other charge takes the change of the nearest one that was repeated. Counting from the valence-band top, the first cell alone gave (+2/0) at 1.39 eV.", "The level (+2/0) takes more than one electron at once, but there the charge +1 lies 0.09 eV higher by a hydrogen-like estimate, so near that a negative U isn't shown.", "At a charge of +2, it has 3 As at 2.53 Å, 1 Sb at 2.64 Å and 6 Al at 3.00 to 3.03 Å. At a charge of 0, it has 4 As at 2.46 to 2.73 Å and 1 Al at 2.68 Å, and one Al atom has moved 2.3 Å away from it.", "These energies put the crystal 20 meV per atom above its competing phases of other formulas, which is within the functional's error, so it is taken as level with them, which narrows the chemical potentials' range or fixes them. From its element at 0 K, whatever else that would form, it costs 0.50 eV less.", "With the Fermi level less than 0.08 eV above the valence-band top its energy is below zero, so it would form until it had pushed the Fermi level back.", "The chemical potentials rest on energies at 0 K in r²SCAN, by our DFT code, of the elements, the host and any competing phases, each relaxed within its symmetry and searched for lower magnetic states in small cells. Those phases were picked from lists of known and predicted crystals by earlier calculations and learned potentials' estimates, so one may have been missed. Unmeasured cells that seem to be only the host with a little of the guest weren't counted."], "on HSE06": ["Our DFT code then relaxed the perfect cell and three of the defect's structures in HSE06, on the same lattice. The perfect cell's atoms moved by up to 0.01 Å, which gained 0.00 eV, and the defect's structures were given the same moves beforehand. The valence-band top and the gap of 1.66 eV are HSE06's by our DFT code for the crystal's own cell, whose atoms were relaxed likewise, but on a k-mesh and with its symmetry kept. That widened the gap by 0.01 eV.", "At each structure's end our DFT code searched for a lower electronic state, with the net spin free. The atoms were held in that search, so it can miss a state that is lower only once they have moved. For the states that count it found none more than 0.03 eV lower.", "With r²SCAN, VASP also relaxed the states that are stable or nearly so in a larger supercell, of 128 atoms whose images lie 16.2 Å apart, and corrected them likewise. That changed their energies by 0.00 eV at +2, +0.03 eV at +1 and +0.07 eV at 0. In that cell they and the perfect crystal were last relaxed with four k-points in place of one, which by itself changed their energies by up to 0.01 eV, except that a state with a trapped or a widely spread carrier kept one, and takes that change from a state without it. HSE06 wasn't run in that cell, and its energies at those charges are given the same changes. Any other charge takes the change of the nearest one that was repeated.", "As the Fermi level rises through the gap, the defect's charge goes from +2 to 0. (+2/0) lies 1.36 eV above the valence-band top and 0.30 eV below the conduction-band bottom. It takes more than one electron at once (negative U), and there the charge +1 lies 0.16 eV higher by a hydrogen-like estimate. No negative state was found to be stable in the gap.", "Counting from the valence-band top, the study from r²SCAN's energies, in HSE06's gap of 1.65 eV on r²SCAN's structure, has (+2/0) at 1.42 eV.", "At a charge of +2, it has 3 As at 2.53 Å, 1 Sb at 2.66 Å and 6 Al at 2.99 to 3.03 Å. At a charge of 0, it has 4 As at 2.47 to 2.73 Å and 1 Al at 2.69 Å, and one Al atom has moved 2.3 Å away from it.", "The defect's own relaxation in HSE06 gained 0.02 eV at +2, 0.01 eV at +1 and 0.02 eV at 0."], "on DD-RSH-CAM": ["Our DFT code then relaxed the perfect cell and three of the defect's structures in DD-RSH-CAM, on the same lattice. The perfect cell's atoms moved by up to 0.01 Å, which gained 0.00 eV, and the defect's structures were given the same moves beforehand. The valence-band top and the gap of 1.78 eV are DD-RSH-CAM's by our DFT code for the crystal's own cell, whose atoms were relaxed likewise, but on a k-mesh and with its symmetry kept. That hardly changed the gap. DD-RSH-CAM's share of exact exchange falls from 100% at short range to 12% at long range, which is the inverse of the crystal's electronic permittivity, and is half way between at 0.4 Å.", "At each structure's end our DFT code searched for a lower electronic state, with the net spin free. The atoms were held in that search, so it can miss a state that is lower only once they have moved. For the states that count it found none more than 0.03 eV lower.", "With r²SCAN, VASP also relaxed the states that are stable or nearly so in a larger supercell, of 128 atoms whose images lie 16.2 Å apart, and corrected them likewise. That changed their energies by 0.00 eV at +2, +0.03 eV at +1 and +0.07 eV at 0. In that cell they and the perfect crystal were last relaxed with four k-points in place of one, which by itself changed their energies by up to 0.01 eV, except that a state with a trapped or a widely spread carrier kept one, and takes that change from a state without it. DD-RSH-CAM wasn't run in that cell, and its energies at those charges are given the same changes. Any other charge takes the change of the nearest one that was repeated.", "As the Fermi level rises through the gap, the defect's charge goes from +2 to 0. (+2/0) lies 1.40 eV above the valence-band top and 0.38 eV below the conduction-band bottom. It takes more than one electron at once (negative U), and there the charge +1 lies 0.22 eV higher. No negative state was found to be stable in the gap.", "Counting from the valence-band top, the study from r²SCAN's energies, in HSE06's gap of 1.7 eV, has (+2/0) at 1.42 eV. That puts (+2/0) 0.23 eV below HSE06's conduction-band bottom.", "At a charge of +2, it has 3 As at 2.54 Å, 1 Sb at 2.66 Å and 6 Al at 2.99 to 3.02 Å. At a charge of 0, it has 4 As at 2.47 to 2.73 Å and 1 Al at 2.69 Å, and one Al atom has moved 2.3 Å away from it.", "The defect's own relaxation in DD-RSH-CAM gained 0.02 eV at +2, 0.01 eV at +1 and 0.02 eV at 0.", "The following capture's numbers are only for information, and aren't settled, since one of its two states isn't counted as stable. At a charge of 0 the defect can capture a hole from the valence-band top, which frees 1.18 eV. The atoms then rearrange, by 17.1 amu^½ Å in mass-weighted distance, and give 0.34 eV to phonons, so the emission peaks at 0.84 eV. An atom moves by 1.5 Å or more, even to the nearest copy of the final structure. Any error in DD-RSH-CAM's gap passes into these energies. So this capture's relaxation probably includes a step from one well to another, which one pair of parabolas doesn't describe, and no phonon energy, Huang–Rhys factor, barrier or width is given. This capture is at the level (+1/0), 1.18 eV above the valence-band top and 0.61 eV below the conduction-band bottom. That isn't among the levels above, since the state at a charge of +1 misses being stable by 0.22 eV where it comes nearest. In that state, with one unpaired electron, it has 4 Al at 2.72 Å, 5 As at 2.84 Å and 1 Sb at 2.90 Å. The guest has a host atom's site at a charge of 0 but not at +1, so the zero-phonon line and any relaxation energy include that rearrangement, which a capture may not bring about."]}, "run_times": ["HSE06 single point, with a search for lower states, in our DFT code (64 atoms): 121 s on 8 vCPUs (AMD EPYC).", "HSE06 relaxation, with a search for lower states, in our DFT code, 4 runs (64 to 65 atoms): 130 to 355 s each on 8 vCPUs (AMD EPYC, Intel Xeon).", "HSE06 band edges of the host in our DFT code (16 atoms): 17 s on 16 vCPUs (AMD EPYC).", "HSE06 relaxation of the host's own cell in our DFT code (16 atoms): 30 s on 8 vCPUs (AMD EPYC).", "HSE06 band edges of the host in our DFT code (16 atoms): 30 s on 8 vCPUs (AMD EPYC).", "DD-RSH-CAM single point, with a search for lower states, in our DFT code, 2 runs (64 to 65 atoms): 166 to 325 s each on 8 vCPUs (AMD EPYC).", "DD-RSH-CAM relaxation, with a search for lower states, in our DFT code, 5 runs (64 to 65 atoms): 114 to 1,271 s each on 8 vCPUs (AMD EPYC, Intel Xeon).", "DD-RSH-CAM band edges of the host in our DFT code (16 atoms): 21 s on 16 vCPUs (AMD EPYC).", "DD-RSH-CAM relaxation of the host's own cell in our DFT code (16 atoms): 45 s on 8 vCPUs (AMD EPYC).", "HSE06 single point of a reference in our DFT code (2 atoms): 17 s on 8 vCPUs (AMD EPYC).", "r²SCAN single point, with a search for lower states, in our DFT code, 3 runs (64 to 65 atoms): 60 to 115 s each on 8 vCPUs (Intel Xeon).", "r²SCAN single point of a reference in our DFT code (2 atoms): 4 s on 8 vCPUs (AMD EPYC)."]}